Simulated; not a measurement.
{"formula": "Y2Ni3RhP4", "space_group": "P-4m2", "property": "magnetic ground state among collinear orders", "method": {"name": "r²SCAN", "program": "dft", "known_error": "On metals of V to Ni other than oxides and halides in our tests, it told rightly whether a magnet has a net moment or is an antiferromagnet in 82 of 96, made strong magnets' net moments 14% too large on average, and gave moments to 13 of 22 that have no magnetic order. Its competing phases and elements may have used any of our builds. Put on one zero, their energies agreed within 0.13 meV per atom in nine of ten, but about one magnetic run in fifty ended in another state."}, "notes": ["The moments are spins alone, and a site's is that within a sphere whose radius is about 0.4 of its atom's shortest bond.", "A label such as Ni1 counts that element's sites, in the structure's order.", "Moments that are too large can reverse the polarisation's sign, as they do in iron.", "In our tests r²SCAN made most magnetic metals' net moments too large, a few by over half. A weak moment can be several times too large, and even a large one may not be real."], "caution": "Some of these results are doubtful; see the notes after them.", "values": {"magnetic_order": "ferromagnetic", "kind_of_order_is_decided_in_this_method": false, "net_moment_μB_per_formula_unit": 0.42, "magnetisation_T": 0.034, "site_moments_μB": {"Ni1": 0.2, "Rh": 0.16}, "spin_polarisation_at_fermi_level_percent": -6, "list_of_orders": [{"order": "parallel spins", "energy_meV_per_magnetic_atom": 0}, {"order": "spins opposed in all of the Ni1–Ni1 pairs at 9.13 Å (0.1 μB on Rh)", "energy_meV_per_magnetic_atom": 0.1}, {"order": "no moments", "energy_meV_per_magnetic_atom": 1.2}]}, "structure": {"cell": {"a": 4.002, "c": 9.126}, "sites": [["Y", "2g", 0, 0.5, 0.2592], ["Ni", "1a", 0, 0, 0], ["Ni", "2g", 0, 0.5, 0.6144], ["Rh", "1b", 0.5, 0.5, 0], ["P", "1c", 0.5, 0.5, 0.5], ["P", "1d", 0, 0, 0.5], ["P", "2g", 0, 0.5, 0.8614]], "relaxed_in": "r²SCAN", "starting_structure": "a calculated one from the Alexandria database"}, "ground_state": {"method": "r²SCAN", "program": "dft", "energy_above_hull_meV_per_atom": 56}, "notes_on_the_results": {"notes": ["By their coarse meshes of k-points, the list's energies can be several meV off.", "The polarisation is averaged over about 0.1 eV, and is negative since it favours the minority spin.", "The magnetic order is undecided, since the lowest states are too close to rank with confidence. One of them has opposed spins and no net moment, and the values are for another. DFT often gives a metal weak moments that the real one lacks, so this one's may not be real.", "This is the lowest state found from nine collinear starts. The list's distances and energies, per magnetic atom, are from rougher runs with fewer k-points, on the structure relaxed from parallel spins. The atoms that count as magnetic here are 1/3 of the Ni and all of the Rh."]}}